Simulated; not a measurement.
{"formula": "Ba6Au5", "space_group": "Immm", "property": "Mössbauer parameters", "of": {"nucleus": "197Au"}, "method": {"name": "r²SCAN", "program": "dft", "known_error": "Those of linear gold(I) were 11 to 38% too small, and those of square-planar gold(III) up to 1.9 mm/s off, most of all where the measured one is near zero."}, "notes": ["Spin–orbit coupling is left out, which can move the gradients at and beside Au. In our tests it moved some heavy elements' by next to nothing, and Bi's in Bi₂Se₃ by over half.", "The line was fitted to shifts from −1.47 to +2.45 mm/s, so one outside that range may be further off."], "caution": "Some of these results are doubtful; see the notes after them.", "values": {"sites": {"Au1": {"isomer_shift_mm_per_s": null, "quadrupole_splitting_mm_per_s": -0.46, "Vzz_1e21_V_per_m2": -4.26, "asymmetry": 0.39, "Vzz_axis": "along c"}, "Au2": {"isomer_shift_mm_per_s": null, "quadrupole_splitting_mm_per_s": -0.17}, "Au3": {"isomer_shift_mm_per_s": null, "quadrupole_splitting_mm_per_s": -0.15}}}, "structure": {"cell": {"a": 5.641, "b": 7.975, "c": 16.92}, "sites": [["Ba", "4g", 0, 0.2426, 0], ["Ba", "8l", 0, 0.2535, 0.3305], ["Au", "2b", 0, 0.5, 0.5], ["Au", "4i", 0, 0, 0.167], ["Au", "4j", 0.5, 0, 0.3378]], "relaxed_in": "r²SCAN", "starting_structure": "a calculated one from the Alexandria database"}, "ground_state": {"method": "r²SCAN", "program": "dft", "energy_above_hull_meV_per_atom": 21, "magnetic_order": "none"}, "notes_on_the_results": {"notes": ["The parameters are for atoms at rest. Velocities are for the γ ray of 77.3 keV. The splitting has the sign of eQVzz, for the ground level's tabulated quadrupole moment Q of +547 mb (Stone, IAEA, INDC(NDS)-0833, 2021). A site's number counts its element's sites in the structure's order.", "At Au1 the isomer shift comes out as +7.24 mm/s.", "At Au1, a coarser mesh of k-points changes the quadrupole splitting by 0.04 mm/s.", "At Au2 the isomer shift comes out as +7.47 mm/s.", "At Au2, a coarser mesh of k-points changes the quadrupole splitting by 0.07 mm/s.", "So its gradient, in 10²¹ V/m², isn't given as a value: Vzz = −1.55 along a and η = 0.43.", "At Au3 the isomer shift comes out as +7.32 mm/s.", "At Au3, a coarser mesh of k-points changes the quadrupole splitting by 0.07 mm/s.", "So its gradient, in 10²¹ V/m², isn't given as a value: Vzz = −1.26 along b and η = 0.75.", "By Löwdin's projections in the DFT code, Au1's d orbitals hold 9.71 electrons, and dxy + dx²−y² − (dxz + dyz)/2 − dz² is −0.01, with z along the axis of Vzz; Au2's d orbitals hold 9.71 electrons, and dxy + dx²−y² − (dxz + dyz)/2 − dz² is 0.00, with z along the axis of Vzz; Au3's d orbitals hold 9.72 electrons, and dxy + dx²−y² − (dxz + dyz)/2 − dz² is 0.00, with z along the axis of Vzz. These counts move charge from anions to cations, so they compare only between sites with like neighbours, and to about 0.03 electron. A positive imbalance makes Vzz more positive, but uneven p orbitals, which aren't counted, often outweigh it.", "The isomer shift is against a source in Pt, from the density at the nucleus by a straight line that is fitted to the measured shifts of 12 sites. It misses those by nearly a fifth of their range, so the shift isn't given as a value."]}, "run_times": {"this_property": ["r²SCAN single point with electric field gradients (11 atoms, 480 k-points): 99 s on 4 vCPUs (Intel Xeon).", "r²SCAN single point with electric field gradients on a coarser k-mesh as a check (11 atoms, 243 k-points): 54 s on 4 vCPUs (Intel Xeon).", "r²SCAN single point (11 atoms, 243 k-points): 34 s on 4 vCPUs (AMD EPYC).", "Together these used 12 vCPU-minutes."]}}